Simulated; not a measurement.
{"formula": "Y4Hf3O12", "space_group": "P-1", "property": "point defect", "of": {"defect": "N on O's site", "site": ["O", "2i", 0.476, 0.1161, 0.4106]}, "method": {"name": "r²SCAN supercell at one k-point, searched from several starting structures in PBEsol, relaxed in VASP, given its energies by single points in our DFT code, corrected for its size, and set against HSE06's band edges", "program": "VASP 6.6.1 for the supercells' structures, with our DFT code for their energies, our DFT code for the band edges and the permittivity, and pydefect 0.10.1 for the correction", "known_error": "Twenty-four acceptors' levels were 0.26 eV from measured ones on average, and mostly too deep; formation energies were 0.5 eV off for Schottky and Frenkel pairs, nearly all in halides, and a like calculation of neutral oxygen vacancies was 0.8 eV off. All those tests but the oxygen vacancies' had VASP's energies for the supercells, and not our DFT code's. The cells weren't relaxed again in our DFT code, which would usually change the energies only slightly. A capture's relaxation and emission peak are more sensitive to that."}, "notes": ["The remaining notes are on the crystal's structure and ground state.", "The gap in r²SCAN is typically 20 to 30% too narrow, by our tests."], "caution": "Some of these results are doubtful; see the notes after them.", "values": {"host_band_gap_eV": 6.12, "stable_charges": null, "transition_levels": [{"charges": "+3/+2", "above_valence_band_eV": null, "below_conduction_band_eV": null}, {"charges": "+2/+1", "above_valence_band_eV": null, "below_conduction_band_eV": null}, {"charges": "+1/0", "above_valence_band_eV": null, "below_conduction_band_eV": null}, {"charges": "0/-1", "above_valence_band_eV": 2.16, "below_conduction_band_eV": 3.96}], "formation_energy_with_fermi_level_at_valence_band_top_eV": {"+3": null, "+2": null, "+1": null, "0": 2.17, "-1": 4.33}, "formation_energy_with_fermi_level_in_mid_gap_eV": 1.27, "growth_for_these_energies": {"favours_the_defect": "most", "chemical_potentials_from_elements_at_0_K_eV": {"N": -1.03, "O": -4.26}, "in_equilibrium_with": ["N₂ gas at 1000 K and 1 bar", "solid Y₂O₃ from the Materials Project", "solid YHf₄N₆ from Alexandria"]}, "unpaired_electrons": {"+3": null, "+2": null, "+1": 0, "0": 1, "-1": 0}, "capture_of_a_carrier": {"charge_before": 0, "captures": "electron", "zero_phonon_line_eV": 3.96, "relaxation_energy_eV": null, "mean_phonon_energy_meV": null, "huang_rhys_factor": null, "classical_barrier_to_nonradiative_capture_eV": null, "emission_peak_if_radiative_eV": null, "emission_width_at_300_K_eV": null}}, "structure": {"cell": {"a": 6.336, "b": 6.432, "c": 12.714, "alpha": 99.26, "beta": 99.21, "gamma": 99.31}, "sites": [["Y", "2i", 0.1139, 0.1332, 0.4016], ["Y", "2i", 0.1909, 0.3888, 0.6822], ["Y", "2i", 0.2045, 0.3902, 0.1815], ["Y", "2i", 0.358, 0.6951, 0.9483], ["Hf", "2i", 0.1073, 0.1426, 0.9055], ["Hf", "2i", 0.3525, 0.6708, 0.4476], ["Hf", "2i", 0.4911, 0.9929, 0.7467], ["O", "2i", 0.0647, 0.8337, 0.9622], ["O", "2i", 0.0698, 0.4129, 0.8426], ["O", "2i", 0.0916, 0.8182, 0.4615], ["O", "2i", 0.0952, 0.4338, 0.343], ["O", "2i", 0.1796, 0.0545, 0.7165], ["O", "2i", 0.1851, 0.0328, 0.2039], ["O", "2i", 0.3132, 0.402, 0.028], ["O", "2i", 0.3287, 0.423, 0.534], ["O", "2i", 0.4223, 0.076, 0.9046], ["O", "2i", 0.4263, 0.7005, 0.2944], ["O", "2i", 0.4273, 0.6835, 0.7783], ["O", "2i", 0.476, 0.1161, 0.4106]], "relaxed_in": "r²SCAN", "starting_structure": "a guess, made by putting other elements into another crystal's structure, and relaxing or resizing it with learned potentials"}, "ground_state": {"method": "r²SCAN", "program": "our DFT code", "energy_above_hull_meV_per_atom": 10, "magnetic_order": "none"}, "notes_on_the_results": {"notes": ["Charges from +3 to −1 were calculated, in a supercell of 114 atoms whose images lie 9.7 Å apart. There, at one mean-value k-point, away from Γ, VASP relaxed 18 defect structures with PBEsol, and then, with r²SCAN, the best at each charge that the defect held. A relaxation stops, often at its first step in the second functional, once it is predicted to gain under 4 meV more in the first or 8 meV in the second, and that gain is counted. One that runs out of steps may have up to 50 meV left. The size correction (after Kumagai and Oba) uses a static permittivity of 17 to 21 by axis. Of three sites it is on the one that is lowest at a charge of −1, by 0.06 and 0.18 eV in PBEsol. Its other charges were started only there, and on another site its levels may differ. Of the twelve sites that O has, only three were calculated.", "Aligned by the mean electrostatic potential, HSE06's valence-band top lies 0.73 eV below r²SCAN's, and its conduction-band bottom 0.34 eV above r²SCAN's, whose gap is 5.05 eV with the supercell's settings. These values leave out spin–orbit coupling, which hardly changes the ground state's gap. Unless it is said below, a deep level stays put while those edges move, so its depth changes by that edge's shift.", "The formation energies and levels are from single points in our DFT code with r²SCAN, at the same k-point, on the structures that VASP relaxed: the perfect cell's and the defect's at charges of +3, +2, +1, 0 and −1. The elements' energies are our DFT code's too, as the chemical potentials are. The structures, the spins, the orbitals that decide which states count and the relaxation that follows a capture are VASP's. So are r²SCAN's own gap and band edges above, and the energy by which the perfect crystal traps a carrier, which therefore compares only roughly with the energies here.", "At a charge of −1, it has 3 Hf at 2.08 to 2.37 Å and 1 Y at 2.32 Å, where O had 2 Hf at 2.06 to 2.10 Å and 1 Y at 2.30 Å, and lies 0.4 Å off the site. At a charge of 0, with one unpaired electron and 69% of the atoms' spin on one N, it has 2 Hf at 2.12 Å and 1 Y at 2.38 Å, where O had 2 Hf at 2.06 to 2.10 Å and 1 Y at 2.30 Å. At a charge of +2, with one unpaired electron and 84% of the atoms' spin on one N and one O, it has 1 O at 1.36 Å and 2 Hf at 2.17 to 2.22 Å, where O had 2 Hf at 2.06 to 2.10 Å and 1 Y at 2.30 Å (of which 1 Y is now 2.72 Å away), and lies 0.6 Å off the site, and one O atom has moved 1.1 Å towards the defect's site. At a charge of +3, it has 1 O at 1.27 Å and 2 Hf at 2.21 Å, where O had 2 Hf at 2.06 to 2.10 Å and 1 Y at 2.30 Å (of which 1 Y is now 3.08 Å away), and lies 0.8 Å off the site, and one O atom has moved 1.3 Å towards the defect's site.", "At a charge of 0 the defect can capture an electron from the conduction-band bottom, which frees 3.96 eV. The energy that the atoms then give to phonons is too sensitive to the small forces that were left on the initial structure, so it isn't given, and nor is what follows from it. Any error in HSE06's gap passes into these energies. The electron is taken from its band's edge, though by this method it first traps itself in this crystal, by 0.70 eV, which would lower the zero-phonon line by as much.", "The closed shell at a charge of +1 came out unstable beside a stable open one, from whose structure it wasn't started. So a lower form or spin of it may have been missed, and its energy and levels aren't settled.", "These numbers aren't settled, and are only for information. With the Fermi level at the valence-band top, the formation energy came out at 0.52 eV at a charge of +1.", "N₂ and O₂ are taken as no richer than at 1000 K and 1 bar, and all else is at 0 K. With the Fermi level near enough to the valence-band top, or less than 1.79 eV below the conduction-band bottom, its energy is below zero, so it would form until it had pushed the Fermi level back.", "Its structure at a charge of +1 isn't described here, and may differ by bonds that are broken or made. No charge more positive than +3 was calculated, though it may reach one, so a level may be missing, and the formation energy too high. Only the nearest neighbours are listed, so longer bonds may be left out. HSE06 often makes so wide a gap too narrow, by a few tenths of an eV or, in the widest, by over 2 eV, so levels may lie further from one edge or both than is given, and one just inside the true gap may be missed. The edges' error also passes into the formation energies of charged states, and of those with a shallow or localised carrier.", "With two or more holes, this defect may have a lower structure than the search found, since the atoms around it can then bond or move in more ways than were tried. So the values that this is likeliest to change aren't given, and the others are for the structures that were found.", "The remaining notes are on the crystal's structure and ground state.", "The crystal lies 10 meV per atom above another structure of this formula, one from our own calculations in space group P-1 too but with its atoms arranged differently."]}, "run_times": {"this_property": ["Our DFT code, r²SCAN single point (38 atoms, 24 k-points): 10 s on 16 vCPUs (AMD EPYC).", "Our DFT code, HSE06 single point with band energies (38 atoms, 12 k-points, bands at 6 k-points): 7.8 min on 16 vCPUs (AMD EPYC).", "Our DFT code, r²SCAN single point with band energies (38 atoms, 50 k-points, bands at 4 k-points): 20 s on 16 vCPUs (Intel Xeon).", "Our DFT code, r²SCAN DFPT Γ-point phonons, permittivity and Born charges with their ground state (38 atoms, 24 k-points, further k-points of its own for the field's response): 3.6 min on 16 vCPUs (AMD EPYC).", "pydefect, finite-size charge corrections, 21 runs: 2 to 3 s each on 4 vCPUs (AMD EPYC), summing to 48 s.", "Our DFT code, r²SCAN single point, 6 runs (114 atoms, 1 k-point): from 39 s to 4.6 min (spin-polarised) on 4 vCPUs (Intel Xeon), summing to 17 min.", "Its runs, timed or not, include those on the perfect crystal, and any on an element, but not those behind its hull of competing phases."]}}